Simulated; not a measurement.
{"formula": "TiPdAl5", "space_group": "P4/mmm", "property": "optical response and colour of a metal", "method": {"name": "r²SCAN", "program": "dft", "known_error": "In our tests on 21 metals, its reflectance near 633 nm missed the measured one by 4 percentage points in the median, but by 19 to 28 in copper, TiN and AuAl₂, and in an earlier test by 38 in VN."}, "notes": ["The spectrum is that of independent particles, without local fields or spin–orbit coupling. The free electrons' damping isn't calculated, but taken as 0.1 eV. The transitions between bands are smeared by 0.1 eV, and their lifetimes, which would smooth peaks and dips, are left out.", "A reflectance is a flat surface's at normal incidence, and the colour is that of its mirror reflection in daylight. They and ε are means over polarisations. The film is free-standing and has that mean ε, and the sunlight is AM1.5G. The sphere is far smaller than the wavelength, and a value for a range is a mean over photon energy. The dip is the lowest clear local minimum from 390 to 750 nm, and its place is only rough.", "The lowest plasmon is taken as the first energy at which ε₁ rises through zero with an ε₂ under 2, or under 5 if that zero is sharp. The strongest peak of energy loss can lie far higher. Over 8 eV ε₁ often grazes zero, so the plasmon can be many eV wide, and another zero could have counted. Its energy hasn't been tested against measurement."], "values": {"unscreened_plasma_energy_of_free_electrons_eV": 4.38, "least_unscreened_plasma_energy_over_polarisations_eV": 3.01, "polarisation_of_plasmon_and_onset": "across c", "lowest_plasmon_eV": 16.51, "interband_onset_eV": null, "reflectance_percent": {"450 nm": 45, "550 nm": 50, "633 nm": 50, "650 nm": 51}, "permittivity_at_633_nm": {"ε1": 3.7, "ε2": 19}, "dip_in_reflectance": {"wavelength_nm": 440, "reflectance_percent": 45}, "interband_ε2": {"0.5 eV": 55, "0.75 eV": 26, "1 eV": 16, "1.25 eV": 16, "1.5 eV": 20, "2 eV": 18, "3 eV": 18, "5 eV": 9.2}, "colour_CIELAB": {"L*": 75, "a*": 0, "b*": 4, "C*": 4}, "sunlight_absorbed_by_an_opaque_piece_percent": 45, "daylight_through_a_10_nm_film_percent": 25, "width_of_hyperbolic_range_eV": 0.0, "absorption_of_a_small_sphere_in_water_um2_per_um3": {"400 to 700 nm": 13, "700 to 1350 nm": 6.6}, "mean_interband_ε2_from_800_to_2500_nm": 23}, "structure": {"cell": {"a": 4.167, "c": 6.555}, "sites": [["Ti", "1a", 0, 0, 0], ["Pd", "1b", 0, 0, 0.5], ["Al", "1c", 0.5, 0.5, 0], ["Al", "4i", 0, 0.5, 0.2824]], "relaxed_in": "r²SCAN", "starting_structure": "a calculated one from the Alexandria database"}, "ground_state": {"method": "r²SCAN", "program": "dft", "energy_above_hull_meV_per_atom": 60, "magnetic_order": "none"}, "notes_on_the_results": {"notes": ["The free electrons' plasma energy is 4.38 eV (4.9 across c and 3.0 along c). The plasmon is given for light polarised across c, where the crystal conducts best. That polarisation's ε₁ first rises through zero at 1.40 eV, but with an ε₂ of 17 that is too damped to count as a plasmon. The lowest zero that is sharp, or has little loss, is the plasmon at 16.51 eV.", "Up to 8 eV, the mean ε₂ of the transitions between bands has local peaks of 20 at 1.6 eV and 20 at 3.5 eV. For light polarised across c, the ε₂ of the transitions between bands is already over 1 at 0.3 eV, the lowest energy that is looked at, so no onset is given. A clear window, in which it stays under 1 just above the plasmon, is looked for only where the plasmon lies under 5 eV.", "The absorption of a small sphere of it in water has no strong, clear peak between 0.5 and 5 eV, but rises to 51 μm² per μm³ by 5 eV. The sphere's plasmon needs ε₁ near −3.5 and a small ε₂.", "From 0.95 eV to 1.39 eV, ε₁ is negative for one polarisation and positive for another, and that is the widest of several such stretches. But to count as hyperbolic it has to be larger in size than ε₂ in both, and no such range is 0.05 eV wide. Within that stretch it comes nearest at 1.15 eV, where ε is −8.7 + 16i across c and 9.5 + 18i along c."]}, "run_times": {"this_property": ["r²SCAN single point with independent-particle optics (7 atoms, 512 k-points, 69 bands, k·p interpolation between the k-points): 45 s on 4 vCPUs (AMD EPYC)."]}}